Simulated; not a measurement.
{"property": "segregation of a dopant, solute or vacancy to a planar fault", "host": "Rh", "host_structure": "fcc", "fault": "intrinsic stacking fault on (1 1 1)", "guest": "Si on a site of Rh", "series": ["Guests on sites of Rh at the intrinsic stacking fault on (1 1 1) in fcc Rh"], "definition": "A segregation energy is that of the cell with the guest at a site, less that with it at the reference, 12.1 Å from the fault's middle. A negative one means that the fault binds the guest.", "method": "r²SCAN, with plane waves and PAW, in a fixed periodic cell of 132 sites, in which the faults lie 24 Å apart and the guest 9.3 Å from its images. The learned potential PET-MAD, which knows no charge, relaxed 15 starts, with the guest or its neighbours pushed off each site. r²SCAN relaxed every atom, from each ideal site, keeping each start's symmetry. The plane waves faded out smoothly about a cutoff of 450 eV, with Gaussian smearing of 0.2 eV, and energies are taken to zero width. It was relaxed on 4×4×1 k-points, and its energy is on 7×7×2. The DFT code's search for lower electronic states ran on each final structure, on the coarser mesh, and included magnetic ones. PBEsol and RPBE repeated the main sites as single points on r²SCAN's structures, at 360 and 360 eV. The structures were scaled by 0.995 for PBEsol and 1.014 for RPBE, which brings the pure host to that functional's own volume. There is no spin–orbit coupling, and no vibration or temperature. Neighbours are listed out to 3.28 Å, or to 1.22 times the nearest one's distance if that is more.", "known_errors": "No segregation energy has been checked directly. The changes that they imply in an intrinsic fault's energy missed their check against four measured alloys of Cu and Ag, with 5 to 10% of solute: all fell, as measured, but the median error was 75% (8 mJ/m²), and the three of Cu fell too far. Wider or longer cells, or denser k-meshes, moved the energies of ten substitutional solutes in nonmagnetic elemental metals by 0.005 eV (5%) on average, and at most by 0.02. Larger cells weren't tried in compounds. A search with three times the starts and no symmetry changed one of 13 cases drawn at random, none of them an interstitial, by over 0.01 eV. That was Ni in TiN, by 0.06, which can leave its site in several directions. A metal's expansion is an estimate, corrected by the finer mesh's stress and a guessed stiffness, and can differ by 0.05 Å from its relaxed structure's.", "segregation_energy_on_the_site_nearest_the_fault's_middle_eV": {"r2SCAN": -0.123, "PBEsol": -0.125, "RPBE": -0.109}, "agreement": "The methods agree on the sign. They span 0.016, or 13% of their mean size.", "sites": [{"height_ang": -1.11, "segregation_energy_eV": {"r2SCAN": -0.123, "PBEsol": -0.125, "RPBE": -0.109}, "r2SCAN": {"without_the_guest": {"stacking": "hexagonal", "neighbours_ang": "9 Rh at 2.687, 3 Rh at 2.702", "bader_charge_e": -0.01}, "neighbours_ang": "3 Rh at 2.644, 6 Rh at 2.657, 3 Rh at 2.666", "move_off_the_site_ang": 0.02, "bader_charge_e": 0.66, "segregation_on_the_coarser_mesh_eV": -0.189}}, {"height_ang": -3.3, "segregation_energy_eV": {"r2SCAN": -0.083, "PBEsol": -0.068, "RPBE": -0.064}, "r2SCAN": {"without_the_guest": {"stacking": "cubic", "neighbours_ang": "6 Rh at 2.684, 6 Rh at 2.688", "bader_charge_e": 0.01}, "neighbours_ang": "3 Rh at 2.640, 6 Rh at 2.654, 3 Rh at 2.666", "move_off_the_site_ang": 0.01, "bader_charge_e": 0.69, "segregation_on_the_coarser_mesh_eV": -0.102}}, {"height_ang": -5.49, "segregation_energy_eV": {"r2SCAN": 0.009}, "r2SCAN": {"without_the_guest": {"stacking": "cubic", "neighbours_ang": "3 Rh at 2.683, 9 Rh at 2.688", "bader_charge_e": 0.0}, "neighbours_ang": "12 Rh at 2.657", "move_off_the_site_ang": 0.0, "bader_charge_e": 0.66, "segregation_on_the_coarser_mesh_eV": 0.017}}, {"height_ang": -9.88, "segregation_energy_eV": {"r2SCAN": -0.01}, "r2SCAN": {"without_the_guest": {"stacking": "cubic", "neighbours_ang": "12 Rh at 2.688", "bader_charge_e": 0.0}, "neighbours_ang": "6 Rh at 2.655, 6 Rh at 2.660", "move_off_the_site_ang": 0.0, "bader_charge_e": 0.66, "segregation_on_the_coarser_mesh_eV": -0.01}}, {"height_ang": 12.07, "role": "the reference", "stands_at_eV": 0.0, "r2SCAN": {"without_the_guest": {"stacking": "cubic", "neighbours_ang": "12 Rh at 2.688", "bader_charge_e": 0.0}, "neighbours_ang": "12 Rh at 2.657", "move_off_the_site_ang": 0.0, "bader_charge_e": 0.66}}], "change_in_the_fault's_energy_for_each_percent_of_those_sites_mJ_per_m2": {"about": "It's an estimate for dilute guests spread at random, with no segregation. One part sums the energies on the 6 atomic planes of Rh nearest the fault, and is uncertain by about 1.5, from the reference alone. The other is from the fault's own stress, as each per cent changes the lattice by −0.042%, taken as alike along all axes.", "r2SCAN": -9.4, "its_parts": {"from_the_sites": -10.1, "from_the_lattice": 0.7}}, "relaxation_volume_at_the_reference_from_the_cell's_pressure_r2SCAN_ang3": -1.7, "clean_fault_r2SCAN": {"energy_mJ_per_m2": 248, "expansion_along_the_normal_ang": 0.0, "volume_for_each_site_ang3": 13.73}, "perfect_crystal_r2SCAN": {"space_group": "Fm-3m (225)", "unstrained_cell_to_which_the_indices_refer": {"a_ang": 3.801, "b_ang": 3.801, "c_ang": 3.801, "alpha": 90.0, "beta": 90.0, "gamma": 90.0}, "bulk_modulus_at_fixed_shape_and_sites_GPa": 281}, "structures_r2SCAN": {"about": "The atoms are those nearest the guest, in Å from it, with z along the fault's normal.", "cell_ang": [[8.063, -4.655, 0.0], [0.0, 9.311, 0.0], [0.0, 0.0, 24.144]], "at_a_height_of_-1.11_ang": ["Si 0.000 0.000 0.000", "Rh 1.332 0.769 2.150", "Rh 0.000 -1.539 2.150", "Rh -1.332 0.769 2.150", "Rh 1.319 2.307 -0.021", "Rh 2.657 -0.011 -0.021", "Rh -1.338 -2.295 -0.021", "Rh 1.338 -2.295 -0.021", "Rh -2.657 -0.011 -0.021", "Rh -1.319 2.307 -0.021", "Rh 1.327 0.766 -2.182", "Rh 0.000 -1.532 -2.182", "Rh -1.327 0.766 -2.182", "Rh -2.699 -1.558 2.195", "Rh 2.699 -1.558 2.195", "Rh 0.000 3.116 2.195", "Rh -2.692 -1.554 -2.213", "Rh 2.692 -1.554 -2.213", "Rh 0.000 3.109 -2.213", "Rh 0.000 0.000 4.363", "Rh 2.685 3.098 2.185", "Rh 4.025 0.776 2.185", "Rh -1.340 -3.874 2.185", "Rh 1.340 -3.874 2.185", "Rh -4.025 0.776 2.185", "Rh -2.685 3.098 2.185", "Rh 4.030 2.327 -0.018", "Rh 0.000 -4.653 -0.018", "Rh -4.030 2.327 -0.018", "Rh 2.688 3.099 -2.203"], "at_the_reference": ["Si 0.000 0.000 0.000", "Rh 1.328 2.300 0.000", "Rh 2.656 0.000 0.000", "Rh -1.328 -2.300 0.000", "Rh 1.328 -2.300 0.000", "Rh -2.656 0.000 0.000", "Rh -1.328 2.300 0.000", "Rh 1.328 0.767 -2.173", "Rh -1.328 -0.767 2.173", "Rh 1.328 -0.767 2.173", "Rh 0.000 -1.533 -2.173", "Rh 0.000 1.533 2.173", "Rh -1.328 0.767 -2.173", "Rh 2.691 1.554 2.193", "Rh -2.691 -1.554 -2.193", "Rh 0.000 -3.108 2.193", "Rh 2.691 -1.554 -2.193", "Rh -2.691 1.554 2.193", "Rh 0.000 3.108 -2.193", "Rh 1.341 0.774 4.385", "Rh -1.341 -0.774 -4.385", "Rh 0.000 -1.549 4.385", "Rh 1.341 -0.774 -4.385", "Rh -1.341 0.774 4.385", "Rh 0.000 1.549 -4.385", "Rh -4.031 -0.781 2.189", "Rh 2.691 3.100 -2.189", "Rh -2.691 -3.100 2.189", "Rh 4.031 0.781 -2.189", "Rh -1.339 -3.881 -2.189"]}, "run_times": ["r²SCAN relaxation of the perfect crystal, in the DFT code (1 atoms): 13 s on 8 vCPUs (AMD EPYC).", "r²SCAN relaxation of a fault, with single points of it and of the perfect crystal, in the DFT code (11 atoms): 267 s on 16 vCPUs (AMD EPYC).", "a search of a guest's sites and forms on the learned potential PET-MAD (132 atoms): 66 s on 16 vCPUs (AMD EPYC).", "r²SCAN runs of the wide cell without a guest, in the DFT code, 2 runs (132 atoms): 131 to 260 s each on 16 vCPUs (AMD EPYC).", "r²SCAN relaxation and single point of a guest at one site, in the DFT code, 5 runs (132 atoms): 1,058 to 2,566 s each on 16 vCPUs (AMD EPYC).", "PBEsol search for the perfect crystal's volume, in the DFT code (1 atoms): 7 s on 8 vCPUs (AMD EPYC).", "PBEsol single points on r²SCAN's structures, in the DFT code, 3 runs (132 atoms): 499 to 992 s each on 16 vCPUs (AMD EPYC).", "RPBE search for the perfect crystal's volume, in the DFT code (1 atoms): 8 s on 8 vCPUs (AMD EPYC).", "RPBE single points on r²SCAN's structures, in the DFT code, 3 runs (132 atoms): 453 to 1,041 s each on 16 vCPUs (AMD EPYC, Intel Xeon)."]}